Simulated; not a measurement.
{"formula": "Sm2Cu(SO4)2(TeO3)2", "space_group": "P-1", "property": "electronic permittivity and Born charges", "method": {"name": "HSE06 perturbation theory, with the ions held, on the structure from r²SCAN, in its magnetic order", "program": "our DFT code", "known_error": "In our tests of HSE06 on 15 magnetic insulators, beside four in which it gave no value or didn't finish, the electronic permittivity was typically 6% from the measured one, and no crystal's mean error was much over 10%, except in two compounds of Eu, whose values were 20 and 51% too high, but no tested crystal had 4f in the core."}, "notes": ["The indices and the reflectance, at normal incidence, hold well below the gap and above the vibrations, and the polarisability is by Clausius and Mossotti's relation. A single permittivity is a mean over directions, and the single index and the reflectance follow from the mean electronic permittivity. The principal indices are listed lowest first, and the birefringence is their spread.", "Tensors have x along a and y in the plane of a and b, and a Born tensor is that of the atom at its site's listed position, with a row for each direction of the field. An element's sites are numbered in the structure's order.", "The structure's stability wasn't tested in HSE06.", "The values leave out spin–orbit coupling.", "The remaining notes are on the crystal's structure and ground state.", "Sm is calculated as trivalent, with its 4f electrons held in the core, so their moment and levels are left out. Its PAW file is pslibrary's, regenerated with an added f projector that was set by agreement with VASP.", "Sm's empty 4f level may really lie below the conduction band, and narrow the gap.", "The ground state's values with spin–orbit coupling are our DFT code's without it, plus the changes that VASP finds in r²SCAN, since our DFT code can't add it with our PAW files that hold 4f electrons in the core.", "r²SCAN can choose the wrong magnetic order, or give one to a crystal that really has none."], "caution": "The crystal's structure or ground state is in some doubt; see the notes after the results.", "structure": {"cell": {"a": 5.207, "b": 7.946, "c": 8.245, "alpha": 62.16, "beta": 74.19, "gamma": 85.52}, "sites": [["Sm", "2i", 0.0672, 0.2492, 0.5204], ["Cu", "1a", 0, 0, 0], ["Te", "2i", 0.4917, 0.731, 0.1492], ["S", "2i", 0.2547, 0.7448, 0.7541], ["O", "2i", 0.1371, 0.7446, 0.9362], ["O", "2i", 0.149, 0.5834, 0.7435], ["O", "2i", 0.1781, 0.9179, 0.5963], ["O", "2i", 0.2541, 0.928, 0.1521], ["O", "2i", 0.2606, 0.5621, 0.3845], ["O", "2i", 0.2708, 0.1851, 0.7627], ["O", "2i", 0.4522, 0.2594, 0.2816]], "relaxed_in": "r²SCAN", "starting_structure": "a measured one from the Crystallography Open Database"}, "values": {"electronic_permittivity": 3.28, "refractive_index": 1.81, "principal_refractive_indices": [1.745, 1.832, 1.858], "birefringence": 0.113, "reflectance_below_the_gap": 0.083, "electronic_polarisability_Å3_per_formula_unit": 29.9, "electronic_permittivity_tensor": [[3.45, 0.02, 0.01], [0.02, 3.16, -0.15], [0.01, -0.15, 3.25]], "born_charges_e": [{"site": "Sm", "mean": 4.16, "tensor": [[4.26, -0.12, 0.1], [0.16, 3.93, 0.25], [-0.03, 0.02, 4.3]]}, {"site": "Cu", "mean": 2.09, "tensor": [[2.55, 0.06, -0.22], [-0.19, 1.76, -0.48], [-0.05, 0.02, 1.96]]}, {"site": "Te", "mean": 3.69, "tensor": [[4.28, 0.11, -0.1], [0.15, 3.41, -0.74], [0.07, -0.86, 3.37]]}, {"site": "S", "mean": 3.8, "tensor": [[3.64, -0.02, 0.45], [-0.26, 3.92, 0.55], [-0.09, 0.47, 3.85]]}, {"site": "O1", "mean": -1.67, "tensor": [[-1.3, 0.01, -0.18], [0.1, -1.6, -0.89], [0, -0.86, -2.13]]}, {"site": "O2", "mean": -1.69, "tensor": [[-1.61, -0.22, -0.5], [-0.29, -2.18, -0.1], [-0.41, -0.05, -1.27]]}, {"site": "O3", "mean": -1.77, "tensor": [[-1.46, 0.21, -0.72], [0.27, -2.12, 0.43], [-0.61, 0.4, -1.72]]}, {"site": "O4", "mean": -1.9, "tensor": [[-2.15, 0.68, 0.27], [0.46, -1.76, 0.26], [-0.12, 0.71, -1.78]]}, {"site": "O5", "mean": -2.0, "tensor": [[-1.66, 0.06, 0.93], [-0.37, -1.96, 0.89], [0.97, 0.47, -2.39]]}, {"site": "O6", "mean": -1.97, "tensor": [[-2.78, -1.1, -0.73], [-0.58, -1.32, -0.08], [-0.33, -0.07, -1.82]]}, {"site": "O7", "mean": -1.7, "tensor": [[-2.5, 0.36, 0.59], [0.46, -1.21, -0.32], [0.58, -0.25, -1.39]]}]}, "ground_state": {"method": "r²SCAN", "program": "our DFT code", "energy_above_hull_meV_per_atom": 0, "magnetic_order_without_4f_moments": "antiferromagnetic"}, "notes_on_the_results": {"notes": ["The remaining notes are on the crystal's structure and ground state.", "Without a U, the gap in r²SCAN of a compound with moments on an open d shell can be several times too narrow."]}, "run_times": {"this_property": ["Our DFT code, HSE06 single point (42 atoms, 12 k-points, spin-polarised): 20 min on 16 vCPUs (AMD EPYC).", "Our DFT code, HSE06 DFPT permittivity and Born charges with their ground state (42 atoms, 12 k-points, spin-polarised): 37 min on 32 vCPUs (AMD EPYC).", "Together these used 25 vCPU-hours."]}}